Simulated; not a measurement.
{"formula": "Ba2Ir3ZnSn4", "space_group": "P-4m2", "property": "Mössbauer parameters", "of": {"nucleus": "193Ir"}, "method": {"name": "r²SCAN", "program": "dft", "known_error": "These runs use's own PAW data, which differ from the ground state's."}, "notes": ["Spin–orbit coupling is left out, which can move the gradients at and beside Ir and Sn. In our tests it moved some heavy elements' by next to nothing, and Bi's in Bi₂Se₃ by over half."], "values": {"sites": {"Ir1": {"isomer_shift_mm_per_s": -0.33, "quadrupole_splitting_mm_per_s": 1.61, "Vzz_1e21_V_per_m2": 10.5, "asymmetry": 0, "Vzz_axis": "along c"}, "Ir2": {"isomer_shift_mm_per_s": 0.21, "quadrupole_splitting_mm_per_s": -1.05, "Vzz_1e21_V_per_m2": -6.55, "asymmetry": 0.49, "Vzz_axis": "along c (towards a neighbouring Sn)"}}, "mean_isomer_shift_mm_per_s": 0.03}, "structure": {"cell": {"a": 4.699, "c": 10.793}, "sites": [["Ba", "2g", 0, 0.5, 0.2453], ["Ir", "1a", 0, 0, 0], ["Ir", "2g", 0, 0.5, 0.6233], ["Zn", "1b", 0.5, 0.5, 0], ["Sn", "1c", 0.5, 0.5, 0.5], ["Sn", "1d", 0, 0, 0.5], ["Sn", "2g", 0, 0.5, 0.8718]], "relaxed_in": "r²SCAN", "starting_structure": "a calculated one from the Alexandria database"}, "ground_state": {"method": "r²SCAN", "program": "dft", "energy_above_hull_meV_per_atom": 93, "magnetic_order": "none"}, "notes_on_the_results": {"notes": ["The parameters are for atoms at rest. Velocities are for the γ ray of 73 keV. The splitting has the sign of eQVzz, for the ground level's tabulated quadrupole moment Q of +751 mb (Stone, IAEA, INDC(NDS)-0833, 2021). A site's number counts its element's sites in the structure's order.", "By Löwdin's projections in the DFT code, Ir1's d orbitals hold 8.31 electrons, and dxy + dx²−y² − (dxz + dyz)/2 − dz² is −0.05, with z along the axis of Vzz; Ir2's d orbitals hold 8.26 electrons, and dxy + dx²−y² − (dxz + dyz)/2 − dz² is −0.03, with z along the axis of Vzz. These counts move charge from anions to cations, so they compare only between sites with like neighbours, and to about 0.03 electron. A positive imbalance makes Vzz more positive, but uneven p orbitals, which aren't counted, often outweigh it.", "The isomer shift is against Ir metal, from the density at the nucleus by a straight line that is fitted to the measured shifts of 7 sites. So few sites make the known error itself unsure, and five of them are complex ions, which we calculated in salts of our own choice."]}, "run_times": {"this_property": ["r²SCAN single point with electric field gradients (10 atoms, 1,620 k-points): 2.2 min on 4 vCPUs (Intel Xeon).", "r²SCAN single point with electric field gradients on a coarser k-mesh as a check (10 atoms, 768 k-points): 1.8 min on 4 vCPUs (Intel Xeon).", "r²SCAN single point (10 atoms, 384 k-points): 43 s on 4 vCPUs (AMD EPYC).", "Together these used 19 vCPU-minutes."]}}